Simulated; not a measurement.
{"formula": "Fe3Ge", "space_group": "Fm-3m", "property": "surface energy and work function", "of": {"face": "(1 1 0)", "termination": "Fe3Ge, with Fe3Ge at 2.04 Å beneath it as cut"}, "method": {"name": "r²SCAN on a slab", "program": "dft", "known_error": "In our r²SCAN tests on four faces of Fe and Ni, work functions were 0.25 to 1.0 eV too low, and Fe's mean surface energy matched measurement; other magnets' are untested."}, "notes": ["The slab was started in the crystal's magnetic order, and no other was tried at the face.", "The surface stress is rough: in our test on one face of a metal, it went from 0.8 to 1.9 N/m with the mesh and the thickness.", "The moments are sizes, for each element's outermost atoms, however deep those lie. Each is within a sphere whose radius is about 0.4 of its atom's shortest bond, so a change in that bond at the face changes the value by that alone.", "The cut breaks 34.2 Fe–Fe (2.49 to 2.88 Å) and 34.2 Fe–Ge (2.49 to 2.88 Å) bonds per nm², for the two new faces together.", "The slab is bare and stoichiometric. A learned potential (PET-OMat) chose its cut and starting positions, from which r²SCAN relaxed it. A reconstruction may have been missed, and no other thickness was tried.", "The remaining notes are on the crystal's structure and ground state.", "A real form can lie above another if it is made at high pressure or temperature. DFT can also misrank two forms, as r²SCAN puts rutile above anatase, and hcp Co above bcc.", "r²SCAN puts the magnetic metals Cr, Fe and Co too low in energy beside many of their compounds, so one that has been made can seem unstable, most of all where that element is among its competing phases.", "r²SCAN can give a metal moments that are too large, or that the real one lacks, and can choose the wrong order."], "structure": {"cell": {"a": 5.753}, "sites": [["Fe", "4a", 0, 0, 0], ["Fe", "8c", 0.25, 0.25, 0.25], ["Ge", "4b", 0.5, 0.5, 0.5]], "relaxed_in": "r²SCAN", "starting_structure": "a calculated one from the Materials Project", "slab": {"atoms": 24, "thickness_A": 12.2, "surface_cell": {"a": 4.07, "b": 5.75, "gamma": 90.0}}}, "values": {"surface_energy_J_per_m2": 1.7, "work_function_eV": 4.62, "tensile_surface_stress_averaged_over_directions_N_per_m": 2.0, "outer_atoms_move_out_from_slab_middle_A": {"Fe": {"least": -0.14, "greatest": 0.07}, "Ge": 0.13}, "moment_within_spheres_of_topmost_atoms_μB": {"Fe": 2.88}, "their_moment_within_spheres_in_the_crystal_μB": {"Fe": 2.51}}, "ground_state": {"method": "r²SCAN", "program": "dft", "energy_above_hull_meV_per_atom": 65, "magnetic_order": "ferromagnetic"}, "notes_on_the_results": {"notes": ["The remaining notes are on the crystal's structure and ground state.", "The crystal lies 65 meV per atom above another structure of this formula, one from the Materials Project in space group Pm-3m."]}, "run_times": {"this_property": ["The learned potential PET-OMat, first guess at the structure, which DFT may not use (4 atoms): 7 s on 4 vCPUs (AMD EPYC).", "The learned potential PET-OMat, screening and relaxations of candidate slabs, 3 runs (at most 96 atoms): from 14 s (1 face) to 48 s (7 faces) on 16 vCPUs, summing to 92 s.", "r²SCAN relaxation in a fixed cell, 6 runs (spin-polarised, cell with vacuum): from 82 s (16 atoms, 81 k-points, 4 steps) to 14 min (32 atoms, 54 k-points, 6 steps) on 16 vCPUs, summing to 49 min.", "r²SCAN single point, 8 runs (spin-polarised): from 90 s (16 atoms, 196 k-points, cell with vacuum) to 13 min (32 atoms, 112 k-points, cell with vacuum) on 16 vCPUs, summing to 45 min.", "r²SCAN single point, 3 runs (4 atoms, spin-polarised): from 1.9 min (4,508 k-points) to 7.0 min (4,480 k-points) on 4 vCPUs (AMD EPYC), summing to 11 min.", "Together these used 26 vCPU-hours.", "These runs were for 6 cuts of its faces together."]}}